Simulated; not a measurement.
{"material": "amorphous SiO₂/largely crystalline HfO₂ with an oxide layer of 50% Ce and 50% Sc", "family": "dipole layers between amorphous silica and largely crystalline hafnia", "design": {"dopant": "Sc", "codopant": "Ce", "share": 50}, "added_cations_1e14_per_cm2": {"Ce": 3.63, "Sc": 3.63}, "method": "Learned potentials made this structure. NEP89 quenched the two films, and PET-MAD relaxed them, and then, with every mass set to 25 u, melted the middle of the stack at 5000 K, held it at 3200 K for 4.5 ps, cooled it to 1400 K in 9 ps and then to 100 K, and relaxed it. r²SCAN at 500 eV (PAW, Γ point, dipole correction) then relaxed it for up to 12 steps, towards 0.12 eV/Å. Atoms tagged 0 stayed where the potentials put them, and those tagged 2 moved as one body. The undoped stacks' and crystalline oxides' values were calculated beforehand in the DFT code, with the same PAW files. A threshold shift is the vacuum step of a blank, which is the same stack with a layer of HfO₂, less this stack's.", "check_against_measurements": "This method missed its check: for six elements, differences between mean shifts were 0.32 V off, where 0.25 was allowed and predicting no change gives 0.44. That supports a large change's direction, and not its size. The other quantities are unchecked. No measured shift was compared for Ce. Measured with Sc alone, in other stacks: −0.05 V for a whole film of its oxide, with fixed charge taken out (Adachi et al., ECS Transactions 11(4), 157, 2007).", "limits": "There is no silicon channel, gate metal or fixed charge, and the layer was put at the interface by hand. The potentials have no explicit long-range electrostatics. PET-MAD's energies favour large dipoles more than r²SCAN's do, so it probably exaggerates differences between layers. The slab's free faces can set its gap. The melt's height is fixed by an assumed volume for each oxide, which the added thickness mostly repeats.", "note": "This is one small glass. Its step scatters from glass to glass by 0.6 to 1.2 V, depending on the layer, so only the mean of many is a prediction. A state's shares are as the DFT code divides it among the atoms, and another division would give other shares.", "zero_of_the_shifts": "The blank only adds HfO₂ to HfO₂, which should shift nothing, yet its vacuum step lies 0.26 ± 0.05 V from that of the stack with no layer, for an unknown cause. So the zero of these shifts is unsure by about that much, and those from the blank were mostly more negative than the measured ones.", "threshold_shift_of_all_cells_V": {"mean": -0.417, "standard_error": 0.062, "cells": 126, "mean_from_the_stack_with_no_layer": -0.152}, "r2SCAN": {"vacuum_step_hafnia_less_silica_eV": -1.129, "slab_gap_eV": 1.462, "highest_filled_state_shares": {"O": 0.94, "Si": 0.0, "Hf": 0.04, "Sc": 0.01, "Ce": 0.01}, "lowest_empty_state_shares": {"O": 0.04, "Si": 0.0, "Hf": 0.0, "Sc": 0.0, "Ce": 0.96}, "threshold_shift_V": -0.459, "largest_force_left_eV_per_angstrom": 0.581, "dopants": {"Ce": {"effective_coordination_number": 4.5, "oxygen_bond_angstrom": 2.187, "share_of_its_oxygens_on_Si": 0.47, "share_of_its_oxygens_on_Hf": 0.53}, "Sc": {"effective_coordination_number": 4.83, "oxygen_bond_angstrom": 2.071, "share_of_its_oxygens_on_Si": 0.2, "share_of_its_oxygens_on_Hf": 0.6}}, "Si_O_Si_bridges": 39, "oxygens_on_one_Si": 18, "O_O_bonds": 0}, "structure_from_the_learned_potentials": {"cell_angstrom": [10.5, 10.5, 29.0], "elements": "O Si O O Si O O O O O O O Si Si O O Si Si O O Si O O O O O O Si Si O Si Si O Si Si Si O Si O O O Si Si O O O O O Si Si O O Si Si O O O O O O Si O O O O Si O O O O Si O O O O Hf O O Hf O O O O O O O Hf O O O O O O Hf O O O O Hf O O O Hf Hf O O Hf Hf O O O O O O O O Hf O Hf O Hf Hf O Hf O Hf O Hf O Hf Hf O Hf O O Hf O Hf Hf O O Hf O Hf Sc Ce Sc O O O Sc Ce Ce O O O O O O Ce O O O Sc O O", "tags": "1110101000100111000001001001111110110001010111110001001000010100101100101222221122111122212121221122121111222111111212221222212121112121222112111111111111111111111111", "positions_angstrom": [[4.093, 3.667, 10.42], [1.576, 5.708, 16.659], [9.935, 2.267, 11.136], [10.174, 3.996, 5.228], [5.241, 5.528, 15.762], [6.128, 1.006, 5.706], [5.546, 1.267, 10.149], [4.032, 7.667, 8.329], [0.287, 7.834, 7.544], [8.171, 8.088, 7.893], [3.675, 1.043, 12.096], [9.475, 1.37, 5.619], [5.433, 10.312, 6.6], [2.899, 4.054, 9.428], [9.744, 8.642, 9.903], [7.571, 1.859, 12.255], [9.619, 8.668, 8.293], [2.504, 10.096, 6.862], [2.319, 4.42, 5.606], [2.261, 8.677, 6.06], [0.765, 8.012, 5.999], [7.105, 6.665, 10.078], [1.303, 0.606, 6.489], [10.314, 9.224, 5.388], [6.765, 8.005, 14.052], [5.412, 8.695, 6.282], [7.575, 3.194, 5.53], [1.954, 6.644, 11.098], [4.824, 0.289, 11.23], [6.821, 5.7, 16.17], [8.237, 7.487, 13.49], [8.278, 2.509, 10.993], [10.215, 4.372, 9.862], [4.936, 7.294, 7.025], [7.16, 5.544, 11.318], [0.642, 3.299, 10.665], [6.409, 2.52, 7.832], [6.594, 1.3, 8.893], [6.242, 6.45, 7.472], [1.723, 2.907, 9.482], [8.523, 5.543, 8.452], [10.261, 8.509, 11.444], [10.264, 0.127, 6.273], [7.996, 1.611, 9.632], [2.174, 5.393, 10.081], [0.73, 9.709, 11.86], [8.088, 6.165, 12.572], [4.357, 9.458, 10.381], [9.132, 2.937, 5.936], [0.816, 5.0, 5.86], [6.099, 10.469, 8.083], [2.301, 7.955, 10.239], [6.217, 2.586, 6.207], [9.75, 4.507, 8.325], [4.685, 4.203, 16.502], [9.269, 3.171, 7.54], [0.504, 5.069, 7.458], [4.152, 6.164, 6.148], [0.719, 6.55, 5.296], [1.338, 7.041, 15.752], [3.755, 4.588, 6.379], [2.946, 6.418, 12.365], [2.544, 9.824, 8.454], [3.454, 4.271, 7.943], [8.929, 8.618, 12.498], [7.463, 6.754, 8.465], [4.7, 5.458, 14.23], [7.784, 4.076, 10.898], [3.888, 0.28, 6.459], [4.923, 3.544, 5.88], [3.353, 8.745, 9.347], [9.679, 10.195, 7.736], [3.171, 9.365, 18.109], [2.791, 2.352, 21.752], [0.066, 2.344, 21.947], [4.196, 7.594, 22.242], [2.824, 0.595, 23.703], [8.075, 0.596, 23.704], [5.296, 3.703, 18.425], [1.586, 7.189, 19.856], [0.059, 5.841, 21.951], [8.069, 4.095, 23.718], [4.055, 4.014, 20.144], [6.839, 3.877, 19.759], [1.329, 0.716, 19.593], [0.156, 5.963, 17.579], [9.442, 4.091, 22.243], [2.819, 4.093, 23.713], [0.385, 0.589, 23.762], [9.498, 2.314, 18.222], [2.783, 5.838, 21.755], [9.3, 4.387, 20.127], [8.033, 5.838, 21.757], [0.179, 5.714, 19.592], [8.042, 2.354, 21.757], [0.066, 9.339, 21.943], [3.991, 0.447, 20.125], [4.044, 7.836, 20.116], [1.533, 2.343, 23.335], [8.072, 7.592, 23.708], [9.215, 0.493, 20.097], [5.631, 7.598, 23.772], [6.922, 7.719, 16.196], [0.011, 0.641, 17.871], [2.79, 5.936, 17.705], [8.58, 10.312, 17.44], [4.195, 4.095, 22.242], [6.784, 2.347, 23.339], [5.312, 9.343, 21.95], [1.584, 4.267, 19.635], [8.371, 7.657, 17.635], [9.707, 0.75, 13.755], [9.272, 7.342, 20.121], [6.761, 0.231, 19.351], [6.674, 0.558, 14.84], [0.381, 7.592, 23.767], [2.455, 2.398, 19.673], [5.635, 0.595, 23.765], [9.447, 7.59, 22.239], [5.628, 4.095, 23.771], [8.4, 9.254, 19.285], [4.201, 0.597, 22.238], [2.82, 7.592, 23.71], [6.779, 5.844, 23.342], [5.316, 2.348, 21.95], [5.143, 9.45, 19.201], [5.309, 5.846, 21.956], [2.012, 9.218, 19.702], [2.79, 9.342, 21.754], [3.333, 5.956, 19.566], [10.263, 8.003, 16.622], [6.682, 8.11, 19.702], [1.532, 9.339, 23.335], [5.783, 10.216, 12.441], [8.042, 9.342, 21.755], [7.988, 2.125, 19.441], [0.378, 4.09, 23.769], [9.452, 0.591, 22.237], [6.782, 9.344, 23.337], [1.669, 1.477, 17.062], [5.947, 9.195, 17.272], [1.528, 5.839, 23.339], [3.639, 2.595, 18.116], [3.075, 2.654, 16.044], [4.614, 0.771, 14.062], [0.981, 1.06, 12.961], [6.578, 0.594, 16.799], [1.495, 3.398, 12.044], [6.659, 2.336, 17.807], [5.67, 5.404, 11.877], [7.764, 0.234, 13.261], [4.409, 7.625, 13.641], [7.322, 6.029, 19.615], [0.631, 9.725, 16.211], [4.19, 2.833, 14.182], [0.13, 9.09, 18.626], [0.436, 7.016, 11.608], [5.303, 5.763, 18.742], [4.878, 7.142, 15.94], [3.958, 4.072, 12.475], [3.692, 9.331, 14.474], [4.396, 0.942, 16.18], [1.818, 4.279, 15.962], [2.668, 10.163, 16.199], [8.934, 7.562, 15.005], [2.336, 1.146, 14.64]]}, "structure_after_r2SCAN": {"cell_angstrom": [10.5, 10.5, 29.0], "elements": "O Si O O Si O O O O O O O Si Si O O Si Si O O Si O O O O O O Si Si O Si Si O Si Si Si O Si O O O Si Si O O O O O Si Si O O Si Si O O O O O O Si O O O O Si O O O O Si O O O O Hf O O Hf O O O O O O O Hf O O O O O O Hf O O O O Hf O O O Hf Hf O O Hf Hf O O O O O O O O Hf O Hf O Hf Hf O Hf O Hf O Hf O Hf Hf O Hf O O Hf O Hf Hf O O Hf O Hf Sc Ce Sc O O O Sc Ce Ce O O O O O O Ce O O O Sc O O", "tags": "1110101000100111000001001001111110110001010111110001001000010100101100101222221122111122212121221122121111222111111212221222212121112121222112111111111111111111111111", "positions_angstrom": [[4.024, 3.721, 10.403], [1.627, 5.127, 16.369], [9.9, 2.202, 11.139], [10.174, 3.996, 5.228], [5.248, 4.936, 15.532], [6.128, 1.006, 5.706], [5.536, 1.33, 10.134], [4.032, 7.667, 8.329], [0.287, 7.834, 7.544], [8.171, 8.088, 7.893], [3.757, 0.932, 12.023], [9.475, 1.37, 5.619], [5.433, 10.312, 6.6], [2.832, 4.06, 9.386], [9.743, 8.62, 9.893], [7.582, 1.797, 12.255], [9.619, 8.668, 8.293], [2.504, 10.096, 6.862], [2.319, 4.42, 5.606], [2.261, 8.677, 6.06], [0.765, 8.012, 5.999], [7.07, 6.642, 10.055], [1.303, 0.606, 6.489], [10.314, 9.224, 5.388], [6.816, 7.647, 13.888], [5.412, 8.695, 6.282], [7.575, 3.194, 5.53], [1.945, 6.557, 11.037], [4.908, 0.216, 11.13], [6.85, 5.087, 15.808], [8.315, 7.26, 13.339], [8.245, 2.444, 10.972], [10.193, 4.293, 9.866], [4.936, 7.294, 7.025], [7.166, 5.471, 11.233], [0.619, 3.182, 10.626], [6.409, 2.52, 7.832], [6.594, 1.3, 8.893], [6.242, 6.45, 7.472], [1.708, 2.856, 9.435], [8.523, 5.543, 8.452], [10.276, 8.444, 11.408], [10.264, 0.127, 6.273], [8.009, 1.52, 9.624], [2.062, 5.403, 9.913], [0.705, 9.658, 11.844], [8.247, 5.973, 12.381], [4.442, 9.441, 10.258], [9.132, 2.937, 5.936], [0.816, 5.0, 5.86], [6.099, 10.469, 8.083], [2.407, 7.932, 10.332], [6.217, 2.586, 6.207], [9.75, 4.507, 8.325], [4.735, 3.625, 16.331], [9.269, 3.171, 7.54], [0.504, 5.069, 7.458], [4.152, 6.164, 6.148], [0.719, 6.55, 5.296], [1.382, 6.534, 15.564], [3.755, 4.588, 6.379], [2.869, 6.115, 12.279], [2.544, 9.824, 8.454], [3.454, 4.271, 7.943], [8.932, 8.492, 12.437], [7.463, 6.754, 8.465], [4.616, 4.817, 14.042], [7.672, 3.974, 10.779], [3.888, 0.28, 6.459], [4.923, 3.544, 5.88], [3.354, 8.731, 9.333], [9.679, 10.195, 7.736], [3.227, 8.653, 17.829], [2.907, 1.621, 21.442], [0.181, 1.613, 21.636], [4.311, 6.862, 21.932], [2.939, -0.136, 23.393], [8.191, -0.135, 23.393], [5.491, 3.053, 18.178], [1.645, 6.415, 19.586], [0.175, 5.109, 21.641], [8.185, 3.364, 23.407], [4.192, 3.318, 19.831], [6.958, 3.305, 19.567], [1.441, -0.097, 19.464], [0.213, 5.287, 17.295], [9.558, 3.36, 21.932], [2.935, 3.361, 23.402], [0.5, -0.142, 23.451], [9.605, 1.651, 17.833], [2.898, 5.107, 21.445], [9.452, 3.51, 19.813], [8.148, 5.107, 21.446], [0.31, 4.914, 19.275], [8.158, 1.623, 21.446], [0.182, 8.608, 21.633], [4.1, -0.24, 19.812], [4.096, 7.131, 19.798], [1.649, 1.612, 23.024], [8.188, 6.86, 23.397], [9.32, -0.136, 19.742], [5.746, 6.867, 23.462], [6.996, 7.103, 15.955], [0.14, -0.015, 17.763], [2.866, 5.335, 17.396], [8.744, 9.519, 17.133], [4.311, 3.364, 21.931], [6.9, 1.615, 23.029], [5.427, 8.612, 21.64], [1.76, 3.57, 19.272], [8.41, 6.949, 17.418], [9.656, 0.566, 13.775], [9.335, 6.62, 19.838], [6.843, -0.506, 18.96], [6.724, 0.138, 14.736], [0.496, 6.861, 23.457], [2.643, 1.561, 19.289], [5.751, -0.136, 23.454], [9.563, 6.858, 21.929], [5.744, 3.364, 23.46], [8.466, 8.573, 19.058], [4.317, -0.134, 21.928], [2.936, 6.86, 23.399], [6.895, 5.113, 23.032], [5.432, 1.616, 21.639], [5.197, 8.761, 18.868], [5.424, 5.115, 21.646], [2.096, 8.431, 19.453], [2.905, 8.611, 21.444], [3.414, 5.223, 19.257], [10.325, 7.488, 16.475], [6.722, 7.445, 19.451], [1.648, 8.608, 23.024], [5.92, 10.099, 12.249], [8.157, 8.611, 21.444], [8.26, 1.68, 19.212], [0.494, 3.359, 23.458], [9.568, -0.14, 21.926], [6.898, 8.612, 23.026], [1.762, 1.166, 17.308], [6.027, 8.561, 16.96], [1.644, 5.108, 23.028], [4.008, 1.801, 17.883], [3.132, 2.052, 15.994], [4.746, 0.235, 13.983], [0.925, 0.937, 13.038], [6.92, -0.064, 16.72], [1.53, 3.209, 11.983], [6.906, 1.745, 17.607], [5.714, 5.447, 11.898], [7.794, 0.074, 13.144], [4.563, 7.004, 13.327], [7.406, 5.426, 19.33], [0.784, 9.222, 16.114], [4.222, 2.243, 14.162], [0.189, 8.35, 18.416], [0.443, 6.958, 11.552], [5.416, 5.132, 18.45], [4.925, 6.56, 15.66], [3.874, 3.408, 12.442], [3.791, 8.809, 14.123], [4.329, 0.232, 15.976], [1.888, 3.71, 15.64], [2.843, 9.368, 15.892], [9.004, 7.189, 14.827], [2.203, 0.656, 14.687]]}, "run_times": ["melt and quench of 2 cells with the learned potential PET-MAD, 64 runs (166 atoms): 2,159 to 4,455 s each on 4 vCPUs (AMD EPYC, Intel Xeon).", "r²SCAN relaxation, 127 runs (166 atoms): 387 to 5,953 s each on 16 vCPUs (AMD EPYC, Intel Xeon).", "HSE06 single point, 4 runs (166 atoms): 468 to 1,099 s each on 16 vCPUs (AMD EPYC, Intel Xeon)."]}